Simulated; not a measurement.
{"formula": "FrCeSe2", "space_group": "R-3m", "property": "electric field gradients and quadrupole couplings", "method": {"name": "r²SCAN+rVV10", "program": "dft", "known_error": "In our tests on 74 crystals, none a known magnet or with a U, 83 quadrupole couplings lay typically 10% from the measured ones, but small ones can be far off, and in four salts with nearly degenerate d orbitals Fe's Mössbauer splittings were mostly 1.6 to 3 times too large."}, "notes": ["The gradients are for atoms at rest. Vzz is the tensor's principal value of largest size.", "Spin–orbit coupling is left out, which can move the gradients at and beside Ce. In our tests it moved some heavy elements' by next to nothing, and Bi's in Bi₂Se₃ by over half.", "We haven't compared a gradient at Fr with measurement, so the known error doesn't cover it.", "The gradients are those of the magnetic state, whose order, uneven filling of the orbitals or slight distortion can give a site a gradient or an asymmetry that the structure's symmetry forbids. Where it makes a site's atoms differ, the largest is given.", "The remaining notes are on the crystal's structure and ground state.", "Nearly all the compounds of Fr from which the hull is built are copies of like elements' compounds, so a missing competing phase is likelier than usual.", "r²SCAN leaves the 4f electron of trivalent Ce at the Fermi level, which can make an insulator a metal. A partly filled 4f shell has several states in r²SCAN, and a calculation can end in one that is up to 0.1 eV per atom above the lowest.", "r²SCAN+rVV10 can choose the wrong magnetic order, or give one to a crystal that really has none."], "caution": "The crystal's structure or ground state is in some doubt; see the notes after the results.", "values": {"sites": {"Fr": {"Vzz_1e21_V_per_m2": -32.6, "asymmetry": 0.0, "Vzz_axis": "along c"}, "Ce": {"Vzz_1e21_V_per_m2": null}, "Se": {"Vzz_1e21_V_per_m2": 0.51, "asymmetry": 0.03}}}, "structure": {"cell": {"a": 4.417, "c": 25.431}, "sites": [["Fr", "3a", 0, 0, 0], ["Ce", "3b", 0, 0, 0.5], ["Se", "6c", 0, 0, 0.229]], "relaxed_in": "r²SCAN+rVV10", "starting_structure": "a guess, made by putting other elements into another crystal's structure, with its cell estimated from like compounds, by learned potentials and a fit to DFT's volumes"}, "ground_state": {"method": "r²SCAN+rVV10", "program": "dft", "energy_above_hull_meV_per_atom": 0, "magnetic_order": "antiferromagnetic", "kind_of_order_is_decided_in_this_method": false}, "notes_on_the_results": {"notes": ["In 10²¹ V/m², Vzz comes out as +3.9 (asymmetry 0.02) at Ce. That isn't given as a value, since the f shell may be partly filled, and this calculation can't be relied on for which of its orbitals are filled.", "The remaining notes are on the crystal's structure and ground state.", "The magnetic order is undecided, since the lowest states are too close to rank with confidence.", "The gap depends on the order: in r²SCAN+rVV10 and on the same k-points, another state, with a net moment of 1.0 μB per formula unit, has a gap that is 0.07 eV narrower.", "Beside the open 4f shell of trivalent Ce, the gap in r²SCAN+rVV10 usually opens at the 4f levels, and one of this size was typically a third of HSE06's in our tests."]}, "run_times": {"this_property": ["r²SCAN+rVV10 single point with electric field gradients (8 atoms, 196 k-points, spin-polarised): 33 s on 16 vCPUs (AMD EPYC)."]}}